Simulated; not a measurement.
{"formula": "SrF2", "space_group": "Fm-3m", "property": "the electronic and static permittivities, Born charges and optical vibrations at Γ", "method": {"name": "the dielectric response, starting from the crystal as relaxed in HSEsol", "program": "our DFT code", "run_in": "HSEsol", "as_run": ["Our DFT code calculated the response to a field and the vibrations at Γ by perturbation theory in HSEsol, for the relaxed crystal."], "by_quantity": ["birefringence: HSEsol, of the electrons alone, at long wavelengths; in size", "refractive index: HSEsol, of the electrons alone, at long wavelengths"], "in_general": "Perturbation theory gives the electronic permittivity and, except in most magnets, the Born charges. Where it can't take the ground state's functional, another stands in. Harmonic vibrations give the ions' part. Against measurements, r²SCAN's electronic permittivity was typically 5% off (HSE06's 2%), at worst 31% high or 66% low, and the top frequency 3%. Across 120 crystals, r²SCAN's static permittivity was typically 4% off below 20, and 21% above. Our DFT code gives the electrons' response and force constants. A repeat uses VASP. Our own scripts take slopes where runs give only forces or Berry phases, impose symmetry and sum rules, find the modes, and apply Gonze and Lee's formulas."}, "notes": ["Our DFT code calculated the response to a field and the vibrations at Γ by perturbation theory in HSEsol, for the relaxed crystal."], "structure": {"cell": {"a": 5.737}, "sites": [["Sr", "4a", 0, 0, 0], ["F", "8c", 0.25, 0.25, 0.25]], "relaxed_in": "HSEsol", "starting_structure": "a measured one from the Crystallography Open Database"}, "values": {"electronic_permittivity": 2.14, "static_permittivity": 6.8, "refractive_index": 1.461, "birefringence": 0, "lowest_optical_vibration_at_Γ_in_cm⁻¹": 221, "highest_vibration_at_Γ_without_the_longitudinal_shift_in_cm⁻¹": 290, "highest_vibration_at_Γ_with_the_longitudinal_shift_in_cm⁻¹": 394}, "notes_on_the_results": {"notes": ["Electronic permittivity ε∞, with the ions held: 2.14. Well below the gap and above the vibrations, the mean gives a refractive index of 1.461.", "Born charges in e, as means over directions: Sr +2.40, F −1.20.", "Static permittivity, with the ions free and the cell held: 6.76. The ions' part comes from the vibration at 221 cm⁻¹, whose kinetic energy is 70% F and 30% Sr.", "Optical vibrations at Γ, without the longitudinal shift, in cm⁻¹: 221* (×3), 290 (×3). Those marked * are infrared-active. The lowest one's kinetic energy is 70% F and 30% Sr, and the highest one's 100% F. With the field that a long polar wave brings, the highest frequency in any direction is 394 cm⁻¹, and that vibration's kinetic energy is 70% F and 30% Sr."]}, "run_times": {"this_calculation": ["Our DFT code, HSEsol DFPT Γ-point phonons with their ground state (3 atoms, 6×6×6 k-mesh): 24 s on 16 vCPUs (Intel Xeon).", "Our DFT code, HSEsol single point (3 atoms, 4×4×4 k-mesh): 8 s on 16 vCPUs (Intel Xeon).", "Our DFT code, HSEsol DFPT permittivity and Born charges with their ground state (3 atoms, 4×4×4 k-mesh): 14 s on 16 vCPUs (Intel Xeon).", "Together these used 12 vCPU-minutes."]}}